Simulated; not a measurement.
{"series": "HCO* → CH* + O*, on the clean faces of conductors", "what_changes": "the face", "about": "These values are gathered from the members' own records, and the series may have further members that aren't given here. A pair of members is compared in the methods that have both. The methods disagree on it if two put it in opposite orders, each by more than any stated margin, and it's otherwise too close to tell if one is within that margin. Signs are counted likewise. A percentage is null where the mean size is within the margin. Agreement between methods doesn't show that they're right.", "quantities": [{"quantity": "the reaction's energy, in eV", "methods_and_checks": ["Plane-wave PAW DFT. rev-vdW-DF2 made the structures and vibrations, from starts that learned potentials proposed, and r²SCAN+rVV10, optB88-vdW and RPBE are single points on those structures. optB88-vdW is close kin to rev-vdW-DF2, so their agreement shows little, and RPBE has no dispersion, so it binds large fragments too weakly. A star marks what is adsorbed. Each fragment is alone in its cell on a clean face, where a film that grows is crowded and rough. Energies are electronic, with no zero-point energy unless they say so. Against 9 binding energies of H, O and small molecules on Ru, Rh and Ir, derived from measurements, the mean absolute error was 0.33 eV (29% of the mean size) in rev-vdW-DF2, 0.49 (43%) in r²SCAN+rVV10, 0.33 (29%) in optB88-vdW and 0.29 (25%) in RPBE. In rev-vdW-DF2, all of them were too strong. RPBE's error is mostly that of NH₃ and two alkanes, which it binds too weakly or not at all. In rev-vdW-DF2, 7 differences between them of over 0.2 eV (0.61 on average) were 25% off, and 100% had the right sign. So rev-vdW-DF2 missed our pass mark (0.2 eV and 25%, with differences under 50% off and 85% right in sign). Trends between faces are barely tested. No measured case had a halogen, a precursor or a large ligand, or was on Mo or a compound."], "members": [{"member": "Al₃Sc(111)", "rev-vdW-DF2": -1.85, "r²SCAN+rVV10": -2.09, "optB88-vdW": -1.98, "RPBE": -1.71}, {"member": "Al₃Ta(110)", "rev-vdW-DF2": -1.65, "r²SCAN+rVV10": -1.73, "optB88-vdW": -1.77, "RPBE": -1.54}, {"member": "Al₃Ti(110)", "rev-vdW-DF2": -2.01, "r²SCAN+rVV10": -2.11, "optB88-vdW": -2.09, "RPBE": -1.79}, {"member": "C49-TiSi₂(021)", "rev-vdW-DF2": -1.92, "r²SCAN+rVV10": -2.06, "optB88-vdW": -1.96, "RPBE": -1.72}, {"member": "C54-TiSi₂(111)", "rev-vdW-DF2": -1.31, "r²SCAN+rVV10": -1.41, "optB88-vdW": -1.31, "RPBE": -1.24}, {"member": "C54-TiSi₂(131)", "rev-vdW-DF2": -1.51, "r²SCAN+rVV10": -1.76, "optB88-vdW": -1.64, "RPBE": -1.39}, {"member": "Co(0001)", "rev-vdW-DF2": -0.82, "r²SCAN+rVV10": -0.61, "optB88-vdW": -0.83, "RPBE": -0.67}, {"member": "CoAl(110)", "rev-vdW-DF2": -0.74, "r²SCAN+rVV10": -0.81, "optB88-vdW": -0.81, "RPBE": -0.67}, {"member": "CoSi(100)", "rev-vdW-DF2": -0.41, "r²SCAN+rVV10": -0.56, "optB88-vdW": -0.47, "RPBE": -0.11}, {"member": "CoSi₂(110)", "rev-vdW-DF2": -1.52, "r²SCAN+rVV10": -1.79, "optB88-vdW": -1.5, "RPBE": -1.47}, {"member": "CoSi₂(111)", "rev-vdW-DF2": 0.34, "r²SCAN+rVV10": 0.28, "optB88-vdW": 0.31, "RPBE": 0.5}, {"member": "CsCl-type RuSi(110)", "rev-vdW-DF2": -0.38, "r²SCAN+rVV10": -0.56, "optB88-vdW": -0.42, "RPBE": -0.01}, {"member": "Cu(111)", "rev-vdW-DF2": 0.6, "r²SCAN+rVV10": 0.36, "optB88-vdW": 0.63, "RPBE": 0.82}, {"member": "D0₂₃-ZrAl₃(110)", "rev-vdW-DF2": -1.94, "r²SCAN+rVV10": -2.22, "optB88-vdW": -2.07, "RPBE": -1.85}, {"member": "HfN(100)", "rev-vdW-DF2": 0.03, "r²SCAN+rVV10": -0.22, "optB88-vdW": -0.02, "RPBE": -0.04}, {"member": "HfSi(210)", "rev-vdW-DF2": -1.59, "r²SCAN+rVV10": -1.71, "optB88-vdW": -1.65, "RPBE": -1.41}, {"member": "Ir(100)", "rev-vdW-DF2": -0.26, "r²SCAN+rVV10": -0.32, "optB88-vdW": -0.23, "RPBE": -0.28}, {"member": "Ir(111)", "rev-vdW-DF2": -0.29, "r²SCAN+rVV10": -0.35, "optB88-vdW": -0.21, "RPBE": -0.12}, {"member": "Ir(211)", "r²SCAN+rVV10": -0.48, "optB88-vdW": -0.35, "RPBE": -0.29}, {"member": "IrAl(110)", "rev-vdW-DF2": 0.03, "r²SCAN+rVV10": -0.04, "optB88-vdW": 0.04, "RPBE": 0.22}, {"member": "IrSi(011)", "rev-vdW-DF2": 1.03, "r²SCAN+rVV10": 1.06, "optB88-vdW": 0.99, "RPBE": 1.14}, {"member": "MnP-type RhSi(011)", "rev-vdW-DF2": 0.71, "r²SCAN+rVV10": 0.67, "optB88-vdW": 0.69, "RPBE": 0.7}, {"member": "Mo(110)", "rev-vdW-DF2": -1.84, "r²SCAN+rVV10": -2.01, "optB88-vdW": -1.86, "RPBE": -1.83}, {"member": "Mo(111)", "rev-vdW-DF2": -1.52, "r²SCAN+rVV10": -1.58, "optB88-vdW": -1.49, "RPBE": -1.19}, {"member": "Mo(321)", "rev-vdW-DF2": -1.6, "r²SCAN+rVV10": -1.7, "optB88-vdW": -1.57, "RPBE": -1.45}, {"member": "Mo₃Si(110)", "rev-vdW-DF2": -0.87, "r²SCAN+rVV10": -0.93, "optB88-vdW": -0.88, "RPBE": -0.76}, {"member": "Mo₅Si₃(110)", "rev-vdW-DF2": -1.46, "r²SCAN+rVV10": -1.59, "optB88-vdW": -1.47, "RPBE": -1.41}, {"member": "NbSi₂(10-12)", "note": "O* moves an atom of the slab by 0.78 Å, so it doesn't simply lie on the face as that was cut.", "rev-vdW-DF2": -1.84, "r²SCAN+rVV10": -1.97, "optB88-vdW": -1.96, "RPBE": -1.78}, {"member": "Ni(111)", "rev-vdW-DF2": -0.52, "r²SCAN+rVV10": -0.6, "optB88-vdW": -0.49, "RPBE": -0.38}, {"member": "NiAl(100)", "rev-vdW-DF2": -1.02, "r²SCAN+rVV10": -1.06, "optB88-vdW": -1.11, "RPBE": -1.12}, {"member": "NiAl(110)", "rev-vdW-DF2": -1.03, "r²SCAN+rVV10": -1.12, "optB88-vdW": -1.11, "RPBE": -0.8}, {"member": "NiSi(010)", "rev-vdW-DF2": -1.08, "r²SCAN+rVV10": -1.17, "optB88-vdW": -1.15, "RPBE": -1.07}, {"member": "NiSi(111)", "rev-vdW-DF2": -0.97, "r²SCAN+rVV10": -1.09, "optB88-vdW": -0.99, "RPBE": -0.87}, {"member": "NiSi₂(111)", "rev-vdW-DF2": 0.11, "r²SCAN+rVV10": 0.21, "optB88-vdW": -0.03, "RPBE": -0.03}, {"member": "Ni₂Al₃(10-11)", "rev-vdW-DF2": -2.01, "r²SCAN+rVV10": -2.21, "optB88-vdW": -2.03, "RPBE": -2.02}, {"member": "Pt(111)", "rev-vdW-DF2": 0.27, "r²SCAN+rVV10": 0.0, "optB88-vdW": 0.39, "RPBE": 0.67}, {"member": "PtSi(011)", "note": "CH* moves an atom of the slab by 0.8 Å, so it doesn't simply lie on the face as that was cut. O* moves an atom of the slab by 1.6 Å, so it doesn't simply lie on the face as that was cut.", "rev-vdW-DF2": 0.17, "r²SCAN+rVV10": 0.06, "optB88-vdW": 0.01, "RPBE": 0.19}, {"member": "Rh(100)", "rev-vdW-DF2": -0.21, "r²SCAN+rVV10": -0.3, "optB88-vdW": -0.15, "RPBE": -0.12}, {"member": "Rh(111)", "r²SCAN+rVV10": -0.52, "optB88-vdW": -0.36, "RPBE": -0.28}, {"member": "Rh(211)", "rev-vdW-DF2": -0.38, "r²SCAN+rVV10": -0.35, "optB88-vdW": -0.37, "RPBE": -0.5}, {"member": "RhAl(110)", "rev-vdW-DF2": -0.17, "r²SCAN+rVV10": -0.28, "optB88-vdW": -0.29, "RPBE": 0.11}, {"member": "Ru(0001)", "rev-vdW-DF2": -1.34, "r²SCAN+rVV10": -1.51, "optB88-vdW": -1.33, "RPBE": -1.19}, {"member": "Ru(10-11)", "rev-vdW-DF2": -1.33, "r²SCAN+rVV10": -1.44, "optB88-vdW": -1.26, "RPBE": -1.3}, {"member": "Ru(10-15)", "rev-vdW-DF2": -1.02, "r²SCAN+rVV10": -1.07, "optB88-vdW": -1.03, "RPBE": -1.12}, {"member": "RuAl(100)", "rev-vdW-DF2": -0.51, "r²SCAN+rVV10": -0.54, "optB88-vdW": -0.51, "RPBE": -0.57}, {"member": "RuAl(110)", "rev-vdW-DF2": -0.86, "r²SCAN+rVV10": -1.04, "optB88-vdW": -0.87, "RPBE": -0.74}, {"member": "ScSi(010)", "rev-vdW-DF2": -0.88, "r²SCAN+rVV10": -0.95, "optB88-vdW": -0.99, "RPBE": -1.01}, {"member": "TaSi₂(10-12)", "note": "O* moves an atom of the slab by 0.77 Å, so it doesn't simply lie on the face as that was cut.", "rev-vdW-DF2": -1.88, "r²SCAN+rVV10": -2.02, "optB88-vdW": -2.01, "RPBE": -1.83}, {"member": "TiN(100)", "rev-vdW-DF2": 0.01, "r²SCAN+rVV10": -0.27, "optB88-vdW": -0.14, "RPBE": -0.22}, {"member": "Ti₅Si₃(0001)", "note": "HCO* has no spin in r²SCAN+rVV10, which would make the slab a stronger magnet. Its energy includes rev-vdW-DF2's change with spin less the clean slab's, of -0.01 eV. HCO* had the program's warning on its electronic state: unconfirmed state. CH* has no spin in r²SCAN+rVV10, which would make the slab a stronger magnet. Its energy includes rev-vdW-DF2's change with spin less the clean slab's, of -0.02 eV. CH* had the program's warning on its electronic state: unconfirmed state. O* has no spin in r²SCAN+rVV10, which would make the slab a stronger magnet. Its energy includes rev-vdW-DF2's change with spin less the clean slab's, of -0.02 eV. O* had the program's warning on its electronic state: unconfirmed state. O* has an atom of O sunk below the slab's outer ones, and lies 0.24 eV in rev-vdW-DF2 under its lowest pose without that. Sites under a face weren't sought, so another face's or fragment's may have been missed.", "rev-vdW-DF2": -2.53, "r²SCAN+rVV10": -2.66, "optB88-vdW": -2.64, "RPBE": -2.16}, {"member": "W(110)", "rev-vdW-DF2": -1.98, "r²SCAN+rVV10": -2.2, "optB88-vdW": -1.98, "RPBE": -1.97}, {"member": "ZrSi₂(021)", "rev-vdW-DF2": -1.98, "r²SCAN+rVV10": -2.1, "optB88-vdW": -2.03, "RPBE": -1.8}, {"member": "hexagonal MoSi₂(10-11)", "rev-vdW-DF2": -1.0, "r²SCAN+rVV10": -1.22, "optB88-vdW": -0.96, "RPBE": -1.14}, {"member": "tetragonal MoSi₂(110)", "rev-vdW-DF2": -1.37, "r²SCAN+rVV10": -1.55, "optB88-vdW": -1.41, "RPBE": -1.32}, {"member": "tetragonal MoSi₂(112)", "note": "CH* moves distant atoms of the slab by up to 0.46 Å, so its energy may include a change of the face itself.", "rev-vdW-DF2": -1.39, "r²SCAN+rVV10": -1.48, "optB88-vdW": -1.47, "RPBE": -1.24}, {"member": "tetragonal WSi₂(112)", "note": "CH* moves distant atoms of the slab by up to 0.43 Å, so its energy may include a change of the face itself. O* moves distant atoms of the slab by up to 0.49 Å, so its energy may include a change of the face itself.", "rev-vdW-DF2": -1.4, "r²SCAN+rVV10": -1.63, "optB88-vdW": -1.43, "RPBE": -1.3}, {"member": "β-Mo₂N(001)", "rev-vdW-DF2": -0.97, "r²SCAN+rVV10": -0.98, "optB88-vdW": -0.98, "RPBE": -0.96}, {"member": "γ-TiAl(110)", "rev-vdW-DF2": -2.12, "r²SCAN+rVV10": -2.3, "optB88-vdW": -2.16, "RPBE": -2.04}, {"member": "δ-Ni₂Si(100)", "rev-vdW-DF2": -0.14, "r²SCAN+rVV10": -0.25, "optB88-vdW": -0.17, "RPBE": 0.05}, {"member": "ε-TaN(10-11)", "rev-vdW-DF2": -1.44, "r²SCAN+rVV10": -1.52, "optB88-vdW": -1.52, "RPBE": -1.53}, {"member": "η₂-CuAl(001)", "rev-vdW-DF2": -0.97, "r²SCAN+rVV10": -1.02, "optB88-vdW": -1.08, "RPBE": -0.84}, {"member": "θ-CuAl₂(001)", "rev-vdW-DF2": -1.94, "r²SCAN+rVV10": -2.12, "optB88-vdW": -2.05, "RPBE": -1.88}, {"member": "θ-CuAl₂(101)", "note": "HCO* moves an atom of the slab by 0.89 Å, so it doesn't simply lie on the face as that was cut.", "rev-vdW-DF2": -1.54, "r²SCAN+rVV10": -1.55, "optB88-vdW": -1.66, "RPBE": -1.34}]}, {"quantity": "the barrier, as the rise from the reactants to the highest of them, the top and the products, in eV", "methods_and_checks": ["Plane-wave PAW DFT. rev-vdW-DF2 made the structures and vibrations, from starts that learned potentials proposed, and r²SCAN+rVV10, optB88-vdW and RPBE are single points on those structures. optB88-vdW is close kin to rev-vdW-DF2, so their agreement shows little, and RPBE has no dispersion, so it binds large fragments too weakly. A star marks what is adsorbed. Each fragment is alone in its cell on a clean face, where a film that grows is crowded and rough. Energies are electronic, with no zero-point energy unless they say so. Against 15 barriers of small molecules on Ru, Rh, Ir and NiAl, derived from measurements (three are those of functionals that match molecular beams, one of them RPBE), the mean absolute error was 0.41 eV (46% of the mean size) in rev-vdW-DF2, 0.50 (55%) in r²SCAN+rVV10, 0.35 (39%) in optB88-vdW and 0.16 (18%) in RPBE. On average rev-vdW-DF2 put the 7 from the gas 0.56 eV (77%) too low, the 5 splittings on the surface 0.29 eV (31%) too low and the 3 recombinations 0.28 eV (22%) too high. In rev-vdW-DF2, 29 differences between them of over 0.2 eV (0.87 on average) were 58% off, and 86% had the right sign. So rev-vdW-DF2 missed our pass mark (0.2 eV and 25%, with differences under 50% off and 85% right in sign). RPBE met it. Trends between faces are barely tested. No measured case had a halogen, a precursor or a large ligand, or was on Mo or a silicide."], "members": [{"member": "Al₃Sc(111)", "rev-vdW-DF2": 0.23, "r²SCAN+rVV10": 0.17, "optB88-vdW": 0.17, "RPBE": 0.29}, {"member": "Al₃Ta(110)", "rev-vdW-DF2": 0.08, "r²SCAN+rVV10": 0.1, "optB88-vdW": 0.04, "RPBE": 0.1}, {"member": "Al₃Ti(110)", "rev-vdW-DF2": 0.11, "r²SCAN+rVV10": 0.16, "optB88-vdW": 0.09, "RPBE": 0.15}, {"member": "C49-TiSi₂(021)", "rev-vdW-DF2": 0.31, "r²SCAN+rVV10": 0.36, "optB88-vdW": 0.31, "RPBE": 0.5}, {"member": "C54-TiSi₂(111)", "note": "On the lowest proposed path DFT found no saddle, and its start relaxed straight to the products. The top moves an atom of the slab by 0.86 Å, so it doesn't simply lie on the face as that was cut. ", "r²SCAN+rVV10": 0.37, "optB88-vdW": 0.44, "RPBE": 0.48}, {"member": "C54-TiSi₂(131)", "rev-vdW-DF2": 0.88, "r²SCAN+rVV10": 0.94, "optB88-vdW": 0.83, "RPBE": 1.0}, {"member": "Co(0001)", "rev-vdW-DF2": 0.65, "r²SCAN+rVV10": 0.76, "optB88-vdW": 0.67, "RPBE": 0.79}, {"member": "CoAl(110)", "rev-vdW-DF2": 0.47, "r²SCAN+rVV10": 0.51, "optB88-vdW": 0.45, "RPBE": 0.54}, {"member": "CoSi(100)", "note": "The top has a moment, but r²SCAN+rVV10 would make the whole slab a magnet. So that method ran without spin, and its energy includes rev-vdW-DF2's change with spin, of -0.02 eV.", "rev-vdW-DF2": 0.81, "r²SCAN+rVV10": 0.77, "optB88-vdW": 0.85, "RPBE": 0.93}, {"member": "CoSi₂(110)", "rev-vdW-DF2": 0.43, "r²SCAN+rVV10": 0.47, "optB88-vdW": 0.46, "RPBE": 0.55}, {"member": "CoSi₂(111)", "rev-vdW-DF2": 1.02, "r²SCAN+rVV10": 1.09, "optB88-vdW": 0.96, "RPBE": 1.08}, {"member": "CsCl-type RuSi(110)", "rev-vdW-DF2": 0.98, "r²SCAN+rVV10": 0.95, "optB88-vdW": 0.96, "RPBE": 1.26}, {"member": "Cu(111)", "rev-vdW-DF2": 1.52, "r²SCAN+rVV10": 1.41, "optB88-vdW": 1.54, "RPBE": 1.73}, {"member": "D0₂₃-ZrAl₃(110)", "rev-vdW-DF2": 0.28, "r²SCAN+rVV10": 0.21, "optB88-vdW": 0.24, "RPBE": 0.31}, {"member": "HfN(100)", "rev-vdW-DF2": 1.3, "r²SCAN+rVV10": 1.31, "optB88-vdW": 1.35, "RPBE": 1.39}, {"member": "HfSi(210)", "rev-vdW-DF2": 0.66, "r²SCAN+rVV10": 0.75, "optB88-vdW": 0.62, "RPBE": 0.83}, {"member": "Ir(100)", "rev-vdW-DF2": 0.64, "r²SCAN+rVV10": 0.68, "optB88-vdW": 0.61, "RPBE": 0.65}, {"member": "Ir(111)", "rev-vdW-DF2": 1.42, "r²SCAN+rVV10": 1.48, "optB88-vdW": 1.48, "RPBE": 1.55}, {"member": "Ir(211)", "rev-vdW-DF2": 1.03, "r²SCAN+rVV10": 0.95, "optB88-vdW": 1.12, "RPBE": 1.37}, {"member": "IrAl(110)", "rev-vdW-DF2": 1.07, "r²SCAN+rVV10": 1.1, "optB88-vdW": 1.12, "RPBE": 1.28}, {"member": "IrSi(011)", "rev-vdW-DF2": 1.26, "r²SCAN+rVV10": 1.46, "optB88-vdW": 1.15, "RPBE": 1.22}, {"member": "MnP-type RhSi(011)", "rev-vdW-DF2": 1.23, "r²SCAN+rVV10": 1.25, "optB88-vdW": 1.17, "RPBE": 1.26}, {"member": "Mo(110)", "rev-vdW-DF2": 0.3, "r²SCAN+rVV10": 0.29, "optB88-vdW": 0.27, "RPBE": 0.33}, {"member": "Mo(111)", "rev-vdW-DF2": 0.42, "r²SCAN+rVV10": 0.48, "optB88-vdW": 0.43, "RPBE": 0.59}, {"member": "Mo(321)", "rev-vdW-DF2": 0.23, "r²SCAN+rVV10": 0.26, "optB88-vdW": 0.21, "RPBE": 0.23}, {"member": "Mo₃Si(110)", "rev-vdW-DF2": 0.38, "r²SCAN+rVV10": 0.34, "RPBE": 0.44}, {"member": "Mo₅Si₃(110)", "rev-vdW-DF2": 0.65, "r²SCAN+rVV10": 0.65, "optB88-vdW": 0.66, "RPBE": 0.71}, {"member": "NbSi₂(10-12)", "note": "O* moves an atom of the slab by 0.78 Å, so it doesn't simply lie on the face as that was cut.", "rev-vdW-DF2": 0.34, "r²SCAN+rVV10": 0.34, "optB88-vdW": 0.27, "RPBE": 0.34}, {"member": "Ni(111)", "rev-vdW-DF2": 0.95, "r²SCAN+rVV10": 0.91, "optB88-vdW": 0.98, "RPBE": 1.1}, {"member": "NiAl(100)", "rev-vdW-DF2": 0.44, "r²SCAN+rVV10": 0.46, "optB88-vdW": 0.37, "RPBE": 0.44}, {"member": "NiAl(110)", "rev-vdW-DF2": 0.58, "r²SCAN+rVV10": 0.58, "optB88-vdW": 0.59, "RPBE": 0.8}, {"member": "NiSi(010)", "rev-vdW-DF2": 1.02, "r²SCAN+rVV10": 1.12, "optB88-vdW": 0.98, "RPBE": 1.01}, {"member": "NiSi(111)", "rev-vdW-DF2": 0.55, "r²SCAN+rVV10": 0.57, "optB88-vdW": 0.54, "RPBE": 0.75}, {"member": "NiSi₂(111)", "rev-vdW-DF2": 1.29, "r²SCAN+rVV10": 1.43, "optB88-vdW": 1.21, "RPBE": 1.28}, {"member": "Ni₂Al₃(10-11)", "rev-vdW-DF2": 0.72, "r²SCAN+rVV10": 0.76, "optB88-vdW": 0.65, "RPBE": 0.71}, {"member": "Pt(111)", "rev-vdW-DF2": 1.96, "r²SCAN+rVV10": 1.89, "optB88-vdW": 2.08, "RPBE": 2.32}, {"member": "PtSi(011)", "note": "CH* moves an atom of the slab by 0.8 Å, so it doesn't simply lie on the face as that was cut. O* moves an atom of the slab by 1.6 Å, so it doesn't simply lie on the face as that was cut.", "rev-vdW-DF2": 1.27, "r²SCAN+rVV10": 1.35, "optB88-vdW": 1.2, "RPBE": 1.26}, {"member": "Rh(100)", "rev-vdW-DF2": 1.05, "r²SCAN+rVV10": 1.1, "optB88-vdW": 1.02, "RPBE": 1.06}, {"member": "Rh(111)", "rev-vdW-DF2": 1.28, "r²SCAN+rVV10": 1.32, "optB88-vdW": 1.32, "RPBE": 1.38}, {"member": "Rh(211)", "rev-vdW-DF2": 0.69, "r²SCAN+rVV10": 0.75, "optB88-vdW": 0.68, "RPBE": 0.7}, {"member": "RhAl(110)", "rev-vdW-DF2": 1.07, "r²SCAN+rVV10": 1.14, "optB88-vdW": 1.08, "RPBE": 1.31}, {"member": "Ru(0001)", "rev-vdW-DF2": 0.81, "r²SCAN+rVV10": 0.89, "optB88-vdW": 0.83, "RPBE": 0.87}, {"member": "Ru(10-11)", "rev-vdW-DF2": 0.57, "r²SCAN+rVV10": 0.6, "optB88-vdW": 0.56, "RPBE": 0.59}, {"member": "Ru(10-15)", "rev-vdW-DF2": 0.48, "r²SCAN+rVV10": 0.53, "optB88-vdW": 0.46, "RPBE": 0.48}, {"member": "RuAl(100)", "rev-vdW-DF2": 0.47, "r²SCAN+rVV10": 0.49, "RPBE": 0.48}, {"member": "RuAl(110)", "rev-vdW-DF2": 0.51, "r²SCAN+rVV10": 0.55, "optB88-vdW": 0.49, "RPBE": 0.58}, {"member": "ScSi(010)", "rev-vdW-DF2": 0.74, "r²SCAN+rVV10": 0.82, "optB88-vdW": 0.68, "RPBE": 0.76}, {"member": "TaSi₂(10-12)", "note": "O* moves an atom of the slab by 0.77 Å, so it doesn't simply lie on the face as that was cut.", "rev-vdW-DF2": 0.26, "r²SCAN+rVV10": 0.26, "optB88-vdW": 0.2, "RPBE": 0.25}, {"member": "TiN(100)", "rev-vdW-DF2": 0.83, "r²SCAN+rVV10": 0.72, "optB88-vdW": 0.73, "RPBE": 0.73}, {"member": "Ti₅Si₃(0001)", "note": "HCO* has no spin in r²SCAN+rVV10, which would make the slab a stronger magnet. Its energy includes rev-vdW-DF2's change with spin less the clean slab's, of -0.01 eV. HCO* had the program's warning on its electronic state: unconfirmed state. CH* has no spin in r²SCAN+rVV10, which would make the slab a stronger magnet. Its energy includes rev-vdW-DF2's change with spin less the clean slab's, of -0.02 eV. CH* had the program's warning on its electronic state: unconfirmed state. O* has no spin in r²SCAN+rVV10, which would make the slab a stronger magnet. Its energy includes rev-vdW-DF2's change with spin less the clean slab's, of -0.02 eV. O* had the program's warning on its electronic state: unconfirmed state. O* has an atom of O sunk below the slab's outer ones, and lies 0.24 eV in rev-vdW-DF2 under its lowest pose without that. Sites under a face weren't sought, so another face's or fragment's may have been missed. The top has no spin in r²SCAN+rVV10, which would make the slab a stronger magnet. Its energy includes rev-vdW-DF2's change with spin less the clean slab's, of -0.01 eV. The top had the program's warning on its electronic state: unconfirmed state.", "rev-vdW-DF2": 0.41, "r²SCAN+rVV10": 0.44, "optB88-vdW": 0.37, "RPBE": 0.42}, {"member": "W(110)", "rev-vdW-DF2": 0.18, "r²SCAN+rVV10": 0.19, "optB88-vdW": 0.15, "RPBE": 0.18}, {"member": "ZrSi₂(021)", "note": "In DFT a rough band between a minimum of the reactants and one of the products showed no saddle above both, so the top is the highest minimum on it.", "rev-vdW-DF2": 0.55, "r²SCAN+rVV10": 0.63, "optB88-vdW": 0.55, "RPBE": 0.71}, {"member": "hexagonal MoSi₂(10-11)", "rev-vdW-DF2": 0.44, "r²SCAN+rVV10": 0.44, "optB88-vdW": 0.42, "RPBE": 0.48}, {"member": "tetragonal MoSi₂(110)", "rev-vdW-DF2": 0.46, "r²SCAN+rVV10": 0.5, "optB88-vdW": 0.42, "RPBE": 0.48}, {"member": "tetragonal MoSi₂(112)", "note": "CH* moves distant atoms of the slab by up to 0.46 Å, so its energy may include a change of the face itself.", "rev-vdW-DF2": 0.86, "r²SCAN+rVV10": 0.94, "optB88-vdW": 0.8, "RPBE": 0.79}, {"member": "tetragonal WSi₂(112)", "note": "CH* moves distant atoms of the slab by up to 0.43 Å, so its energy may include a change of the face itself. O* moves distant atoms of the slab by up to 0.49 Å, so its energy may include a change of the face itself.", "rev-vdW-DF2": 0.83, "r²SCAN+rVV10": 0.88, "optB88-vdW": 0.8, "RPBE": 0.74}, {"member": "β-Mo₂N(001)", "rev-vdW-DF2": 1.2, "r²SCAN+rVV10": 1.25, "optB88-vdW": 1.21, "RPBE": 1.04}, {"member": "γ-TiAl(110)", "rev-vdW-DF2": 0.26, "r²SCAN+rVV10": 0.27, "optB88-vdW": 0.23, "RPBE": 0.26}, {"member": "δ-Ni₂Si(100)", "rev-vdW-DF2": 1.04, "r²SCAN+rVV10": 1.0, "optB88-vdW": 1.07, "RPBE": 1.2}, {"member": "ε-TaN(10-11)", "rev-vdW-DF2": 1.16, "r²SCAN+rVV10": 1.26, "optB88-vdW": 1.14, "RPBE": 1.25}, {"member": "η₂-CuAl(001)", "rev-vdW-DF2": 0.62, "r²SCAN+rVV10": 0.68, "optB88-vdW": 0.54, "RPBE": 0.78}, {"member": "θ-CuAl₂(001)", "rev-vdW-DF2": 0.63, "r²SCAN+rVV10": 0.72, "optB88-vdW": 0.53, "RPBE": 0.68}, {"member": "θ-CuAl₂(101)", "note": "HCO* moves an atom of the slab by 0.89 Å, so it doesn't simply lie on the face as that was cut.", "rev-vdW-DF2": 0.13, "r²SCAN+rVV10": 0.13, "optB88-vdW": 0.07, "RPBE": 0.27}]}]}